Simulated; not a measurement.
{"formula": "Ca3GaAs3", "space_group": "Cmce", "property": "Bader charges", "method": {"name": "r²SCAN+rVV10, with Bader's analysis of the density", "program": "our DFT code", "known_error": "In our tests on over 100 crystals, our DFT code's and VASP's mean charges of an element differed by 0.01 e in the median, and by about 0.3 e at most, in perchlorates, where our DFT code's match a calculation with all the electrons."}, "notes": ["Sites are numbered by element in the order of the structure's list, and are given only where an element's atoms differ by 0.05 e or more.", "A Bader charge is not an oxidation state: in a salt it's usually smaller, and in an alloy it also counts how the atoms share the space.", "Our own script averages the atoms' charges, and gives any maximum of the density on a bond between two like atoms of a non-metal or metalloid to those atoms."], "caution": "The crystal's structure or ground state is in some doubt; see the notes after the results.", "structure": {"cell": {"a": 18.429, "b": 6.248, "c": 12.086}, "sites": [["Ca", "8f", 0, 0.1844, 0.146], ["Ca", "16g", 0.1776, 0.1944, 0.8699], ["Ga", "8d", 0.4116, 0, 0], ["As", "8f", 0, 0.2153, 0.3899], ["As", "16g", 0.1616, 0.2212, 0.6245]], "relaxed_in": "r²SCAN+rVV10", "starting_structure": "a calculated one from the Alexandria database"}, "values": {"mean_charges_e": {"Ca": 1.44, "Ga": 0.47, "As": -1.6}, "charges_of_unlike_sites_e": {"As1": -1.45, "As2": -1.67}, "mean_basin_volumes_Å3": {"Ca": 14.7, "Ga": 15.0, "As": 38.3}}, "ground_state": {"method": "r²SCAN+rVV10", "program": "our DFT code", "energy_above_hull_meV_per_atom": 19, "magnetic_order": "none"}, "notes_on_the_results": {"notes": ["The remaining notes are on the crystal's structure and ground state.", "The crystal lies 19 meV per atom above another structure of this formula, one from the Materials Project in space group Pnma.", "At its size, the gap in r²SCAN+rVV10 is typically 20 to 40% too narrow, by our tests, and can be under half the real one."]}, "run_times": {"this_property": ["Our DFT code, r²SCAN+rVV10 single point with Bader charges (28 atoms, 60 k-points): 25 s on 16 vCPUs (Intel Xeon)."]}}